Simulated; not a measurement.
{"formula": "Co3(BO3)2", "space_group": "P2_12_12", "property": "a calculation that gave no result", "of": {"calculation": "the vibrations' shifts with pressure"}, "method": {"name": "the vibrations' shifts with pressure, for the crystal as relaxed in r²SCAN+U (U = 2.3 eV on Co)", "program": "dft"}, "notes": ["The remaining notes are on the crystal's structure and ground state.", "The crystal's structure is within 0.1 Å of space group Pnnm.", "In our tests on oxides, the gap in r²SCAN with a U missed measured ones by 0.5 eV on average, and was about as often too wide as too narrow.", "r²SCAN+U can choose the wrong magnetic order, or give one to a crystal that really has none.", "With a U, an order of the d orbitals can distort a crystal far more than it really does."], "structure": {"cell": {"a": 4.536, "b": 5.479, "c": 8.44}, "sites": [["Co", "2a", 0, 0, 0.061], ["Co", "2a", 0, 0, 0.4321], ["Co", "2b", 0, 0.5, 0.2519], ["B", "4c", 0.0412, 0.7458, 0.7493], ["O", "4c", 0.1936, 0.793, 0.6101], ["O", "4c", 0.1993, 0.7921, 0.8871], ["O", "4c", 0.2485, 0.8177, 0.2485]], "relaxed_in": "r²SCAN+U (U = 2.3 eV on Co)", "starting_structure": "a measured one from the Crystallography Open Database"}, "ground_state": {"method": "r²SCAN+U", "program": "dft", "energy_above_hull_meV_per_atom": 10, "magnetic_order": "antiferromagnetic"}, "notes_on_the_results": {"notes": ["It was stopped before it finished.", "The remaining notes are on the crystal's structure and ground state.", "The crystal's relaxation began in space group Pnnm with 22 atoms in the primitive cell, and didn't keep that symmetry."]}, "run_times": {"this_calculation": ["r²SCAN+U relaxation in a fixed cell, 7 runs (44 atoms, 96 k-points, spin-polarised): from 4.5 min (3 steps) to 44 min (7 steps) on 16 vCPUs, summing to 2.3 h.", "r²SCAN+U finite-difference Γ-point phonons with their ground state, unfinished (44 atoms, 24 k-points, spin-polarised): 5.0 h on 16 vCPUs (AMD EPYC).", "Together these used 116 vCPU-hours."]}}